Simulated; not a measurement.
{"formula": "CdS0.625Te0.375", "space_group": "P6_3mc", "property": "random alloy", "of": {"alloy": "CdS1-xTex", "x": 0.375}, "method": {"name": "r²SCAN+rVV10 on a special quasirandom cell of 80 atoms, at 0 K and without the entropy of mixing; the gap is HSE06's without spin–orbit coupling, self-consistent on one k-point, plus what a dense mesh adds in the end members, and with degenerate band edges averaged", "program": "The DFT code, and icet 4.0 for the arrangement", "known_error": "In our tests on 14 alloys of tetrahedral semiconductors, the gap (with spin–orbit coupling, where that was calculated) was on average 0.2 eV narrower than the measured one (mostly at low temperature); outside the nitrides the bowing was on average 0.1 eV off, and usually too small; and six alloys' interaction parameters lay on average 0.03 eV from those fitted to phase diagrams, usually above."}, "notes": ["The distances are means over each shared site's 4 nearest atoms.", "The formation energy is relative to hcp Cd, trigonal Te and orthorhombic S₈.", "Our list of phases has no other structure of this formula, so none was compared."], "structure": {"cell": {"a": 4.306, "c": 7.041}, "sites": [["Cd", "2b", "1/3", "2/3", 0], [{"S": 0.625, "Te": 0.375}, "2b", "1/3", "2/3", 0.3754]], "relaxed_in": "r²SCAN+rVV10", "starting_structure": "one between the relaxed CdS and CdTe, both begun in the structure of CdS, which is a measured one from the Crystallography Open Database"}, "values": {"band_gap_eV": 1.62, "band_gap_with_spin_orbit_eV": 1.46, "gap_type": "direct", "valence_top_at": "Γ", "conduction_bottom_at": "Γ", "bowing_at_this_x_eV": 1.6, "bowing_with_spin_orbit_eV": 1.82, "end_members_gaps_in_this_structure_eV": {"CdS": 2.23, "CdTe": 1.61}, "mixing_energy_meV_per_atom": 27.9, "interaction_parameter_eV_per_shared_site": 0.238, "formation_energy_eV_per_atom": -0.656, "density_g_per_cm3": 5.3, "volume_Å3_per_atom": 28.27, "volume_above_vegards_law_percent": -0.5, "mean_nearest_neighbour_distances_Å": {"Cd–S": 2.56, "Cd–Te": 2.79}}, "ground_state": {"method": "r²SCAN+rVV10", "program": "dft", "energy_above_hull_meV_per_atom": 28}, "notes_on_the_results": {"notes": ["The gap with spin–orbit coupling is HSE06's, less the 0.16 eV that the coupling takes from r²SCAN+rVV10's gap in this cell.", "The structure is the supercell's average, in CdS's symmetry, and the atoms lie up to 0.39 Å from its sites. A learned potential took the relaxation's first steps, and DFT finished it."]}, "run_times": {"this_property": ["r²SCAN+rVV10 single point, 6 runs (4 atoms): from 6 s (486 k-points) to 28 s (160 k-points) on 4 vCPUs, summing to 85 s.", "r²SCAN+rVV10 relaxation, 2 runs (4 atoms): 16 s (144 k-points, 4 steps) and 30 s (75 k-points, 7 steps) on 4 vCPUs.", "r²SCAN+rVV10 relaxation (80 atoms, 2×2×2 k-mesh, 4 steps): 14 min on 16 vCPUs (AMD EPYC).", "r²SCAN+rVV10 single point with band energies, 6 runs (4 atoms): from 5 s (75 k-points, bands at 3 k-points) to 15 s (20 k-points, bands at 1 k-point) on 4 vCPUs, summing to 57 s.", "r²SCAN+rVV10 single point with band energies (80 atoms, 1 k-point, bands at 1 k-point): 70 s on 16 vCPUs (AMD EPYC).", "The learned potential PET-MAD, first guess at the structure, which DFT may not use (4 atoms): 12 s on 4 vCPUs (AMD EPYC).", "The learned potential PET-MAD, relaxations of the shaken end members, with the choice of their supercell (80 atoms): 43 s on 4 vCPUs (AMD EPYC).", "HSE06 single point with band energies, 4 runs (4 atoms, bands at 1 k-point): from 11 s to 29 s (both of those: 20 k-points) on 16 vCPUs (AMD EPYC), summing to 68 s.", "icet and the learned potential PET-MAD, search for a special quasirandom structure, and its relaxation to start DFT from (80 atoms): 52 s on 4 vCPUs (AMD EPYC).", "r²SCAN+rVV10+SOC single point with band energies, 2 runs (4 atoms, 20 k-points, bands at 1 k-point): 28 to 46 s each on 4 vCPUs (Intel Xeon).", "r²SCAN+rVV10+SOC single point with band energies (80 atoms, 1 k-point, bands at 1 k-point): 40 min on 16 vCPUs (AMD EPYC).", "HSE06 single point with unfolded bands (80 atoms, 1 k-point, bands at 1 k-point): 6.5 min on 32 vCPUs (AMD EPYC).", "Together these used 19 vCPU-hours.", "Its runs, timed or not, include those on its pure end members."]}}